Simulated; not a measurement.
{"material": "amorphous SiO₂/largely crystalline HfO₂ with an oxide layer of 50% Gd and 50% Tm", "family": "dipole layers between amorphous silica and largely crystalline hafnia", "design": {"dopant": "Tm", "codopant": "Gd", "share": 50}, "added_cations_1e14_per_cm2": {"Gd": 3.63, "Tm": 3.63}, "method": "Learned potentials made this structure. NEP89 quenched the two films, and PET-MAD relaxed them, and then, with every mass set to 25 u, melted the middle of the stack at 5000 K, held it at 3200 K for 4.5 ps, cooled it to 1400 K in 9 ps and then to 100 K, and relaxed it. r²SCAN in VASP at 420 eV (PAW, Γ point, dipole correction) then relaxed it for up to 12 steps, towards 0.12 eV/Å. Atoms tagged 0 stayed where the potentials put them, and those tagged 2 moved as one body. A threshold shift is the vacuum step of a blank, which is the same stack with a layer of HfO₂, less this stack's. The learned potential is poor for open 4f shells, so it melted Y in place of Gd, and only the DFT relaxation tells the two apart. There Gd is trivalent, with its 4f electrons held in the core, so their levels are left out of the gap. The learned potential is poor for open 4f shells, so it melted Lu in place of Tm, and only the DFT relaxation tells the two apart. There Tm is trivalent, with its 4f electrons held in the core, so their levels are left out of the gap. Our DFT code has no PAW file of Eu, Gd or Yb with 4f in the core, so VASP calculated these cells. The undoped ones are our DFT code's.", "check_against_measurements": "This method missed its check: for six elements, differences between mean shifts were 0.32 V off, where 0.25 was allowed and predicting no change gives 0.44. That supports a large change's direction, and not its size. The other quantities are unchecked. Measured with Gd alone, in other stacks: about −0.35 V from a cap of unknown dose, though +0.11 V without the gate's silicon overlayer (Caraveo-Frescas et al., Applied Physics Letters, 2012). No measured shift was compared for Tm.", "limits": "There is no silicon channel, gate metal or fixed charge, and the layer was put at the interface by hand. The potentials have no explicit long-range electrostatics. PET-MAD's energies favour large dipoles more than r²SCAN's do, so it probably exaggerates differences between layers. The slab's free faces can set its gap. The melt's height is fixed by an assumed volume for each oxide, which the added thickness mostly repeats.", "note": "This is one small glass. Its step scatters from glass to glass by 0.6 to 1.2 V, depending on the layer, so only the mean of many is a prediction. A state's shares are of its weight inside VASP's PAW spheres, and another division would give other shares.", "caution": "Some of these results are doubtful; see the notes after them.", "zero_of_the_shifts": "The blank only adds HfO₂ to HfO₂, which should shift nothing, yet its vacuum step lies 0.26 ± 0.05 V from that of the stack with no layer, for an unknown cause. So the zero of these shifts is unsure by about that much, and those from the blank were mostly more negative than the measured ones.", "threshold_shift_of_all_cells_V": {"mean": -0.281, "standard_error": 0.082, "cells": 128, "mean_from_the_stack_with_no_layer": -0.016}, "r2SCAN": {"vacuum_step_hafnia_less_silica_eV": -0.6, "slab_gap_eV": 4.242, "highest_filled_state_shares": {"O": 0.92, "Si": 0.0, "Hf": 0.07, "Tm": 0.0, "Gd": 0.0}, "lowest_empty_state_shares": {"O": 0.22, "Si": 0.07, "Hf": 0.52, "Tm": 0.03, "Gd": 0.16}, "threshold_shift_V": -0.366, "largest_force_left_eV_per_angstrom": 0.258, "dopants": {"Gd": {"effective_coordination_number": 5.05, "oxygen_bond_angstrom": 2.285, "share_of_its_oxygens_on_Si": 0.78, "share_of_its_oxygens_on_Hf": 0.33}, "Tm": {"effective_coordination_number": 5.53, "oxygen_bond_angstrom": 2.224, "share_of_its_oxygens_on_Si": 0.68, "share_of_its_oxygens_on_Hf": 0.37}}, "Si_O_Si_bridges": 37, "oxygens_on_one_Si": 22, "O_O_bonds": 0}, "HSE06_on_that_structure": {"slab_gap_eV": 5.195}, "structure_from_the_learned_potentials": {"cell_angstrom": [10.5, 10.5, 29.0], "elements": "O Si Si Si O O O Si O O O O O O O Si O O Si Si O O Si O O Si O O Si O Si O Si O Si O O O Si O O O O O Si Si O O O Si O O O O Si O O Si O O O O O Si O Si O Si Si Si O O O O Hf O O O Hf Hf O Hf O Hf Hf O O Hf O O O O Hf O O O O Hf Hf O O O Hf O O Hf O O O O Hf O Hf Hf O O Hf Hf Hf O O O O O O O O O Hf O O Hf Hf Hf Hf O O O O Hf O O O O Tm O Gd Tm O Gd O O O O O O Gd O Gd Tm Tm O O O", "tags": "00010101100101010011101101110001011110000001000010010101011110101100010112121211111222221212111212222222112122211212121121221211112122121122211111111111111111111111", "positions_angstrom": [[7.743, 0.365, 5.524], [9.655, 6.299, 8.142], [7.18, 1.645, 6.399], [8.253, 8.197, 10.476], [1.966, 5.513, 5.726], [2.43, 3.385, 9.627], [10.245, 7.582, 7.357], [2.458, 9.701, 10.307], [2.297, 0.799, 10.618], [6.762, 8.245, 5.329], [7.498, 1.3, 7.977], [8.812, 2.31, 12.353], [8.402, 5.485, 7.492], [1.722, 0.802, 15.425], [0.429, 5.288, 8.064], [0.585, 0.645, 14.253], [3.124, 0.401, 6.75], [3.268, 7.054, 7.488], [0.239, 8.634, 12.217], [3.991, 7.518, 13.811], [3.888, 1.06, 12.962], [9.973, 4.476, 5.772], [4.565, 10.214, 12.408], [8.319, 3.984, 14.278], [5.882, 6.712, 7.316], [7.636, 7.851, 15.555], [9.234, 9.005, 11.575], [7.414, 9.511, 9.89], [1.796, 0.036, 7.62], [5.55, 1.588, 6.199], [4.544, 6.226, 8.074], [1.304, 8.815, 11.022], [3.195, 3.532, 8.166], [9.089, 7.094, 9.516], [10.392, 2.819, 12.222], [9.573, 0.9, 14.762], [7.391, 7.161, 11.414], [1.057, 1.199, 8.514], [6.973, 10.341, 8.526], [4.412, 6.795, 5.19], [4.245, 4.676, 7.692], [9.366, 8.758, 5.338], [4.045, 2.17, 8.275], [4.299, 9.121, 13.696], [7.913, 9.271, 5.918], [8.308, 4.665, 6.094], [7.144, 5.593, 5.291], [2.264, 9.379, 8.665], [3.184, 2.099, 17.782], [2.872, 6.86, 5.91], [5.365, 10.351, 8.168], [4.743, 6.305, 9.663], [7.734, 9.245, 7.567], [3.87, 9.447, 11.094], [6.051, 6.814, 5.705], [6.964, 4.352, 12.154], [7.751, 3.126, 6.068], [7.546, 3.158, 13.134], [0.546, 9.767, 13.366], [6.144, 10.187, 12.227], [0.093, 7.133, 12.769], [1.903, 3.441, 7.154], [0.261, 2.451, 10.702], [0.908, 4.65, 6.631], [2.988, 6.849, 12.787], [5.935, 2.135, 16.398], [0.64, 10.018, 6.649], [0.274, 8.526, 6.158], [4.538, 0.976, 7.317], [1.545, 2.005, 9.848], [1.712, 7.989, 5.52], [3.19, 4.457, 14.597], [6.3, 5.766, 18.372], [2.076, 5.801, 21.989], [10.187, 2.436, 19.647], [10.05, 2.306, 21.782], [0.167, 4.586, 15.341], [2.077, 9.301, 21.992], [4.259, 2.384, 19.547], [4.494, 5.834, 19.53], [0.506, 0.537, 20.008], [10.295, 5.776, 19.728], [8.357, 9.648, 18.941], [3.543, 9.3, 23.389], [6.207, 0.557, 22.287], [7.323, 2.308, 21.99], [4.795, 5.806, 21.805], [6.207, 7.555, 22.288], [0.889, 9.138, 18.026], [4.838, 0.554, 23.762], [3.626, 7.498, 15.426], [7.653, 4.057, 23.806], [10.186, 9.089, 19.605], [3.487, 4.162, 19.692], [0.837, 4.014, 20.13], [7.32, 9.306, 21.992], [5.885, 9.4, 18.03], [3.543, 2.3, 23.389], [8.8, 2.305, 23.37], [10.092, 7.555, 23.737], [7.652, 0.558, 23.805], [10.048, 5.804, 21.782], [3.542, 5.8, 23.387], [4.795, 9.306, 21.806], [8.843, 7.206, 19.437], [1.944, 0.592, 17.871], [2.395, 7.55, 23.806], [0.289, 1.946, 17.758], [2.395, 4.05, 23.805], [4.838, 7.552, 23.763], [0.963, 0.55, 22.27], [5.956, 3.959, 20.183], [2.262, 7.527, 17.272], [0.963, 4.05, 22.268], [5.95, 7.7, 20.105], [2.394, 0.55, 23.81], [7.354, 4.004, 18.747], [8.8, 5.804, 23.37], [9.931, 6.106, 16.349], [8.63, 7.827, 16.87], [10.093, 4.052, 23.738], [8.474, 6.759, 14.703], [10.09, 0.555, 23.738], [4.838, 4.054, 23.764], [3.402, 7.626, 19.463], [4.796, 2.307, 21.806], [5.884, 0.579, 20.093], [0.775, 7.52, 20.246], [4.438, 9.305, 19.654], [0.669, 6.201, 17.955], [2.078, 2.299, 21.992], [7.172, 7.671, 18.448], [0.962, 7.551, 22.268], [8.799, 9.304, 23.37], [7.123, 0.593, 18.528], [7.322, 5.806, 21.991], [8.863, 4.32, 19.907], [8.278, 2.078, 19.117], [7.653, 7.555, 23.804], [6.207, 4.056, 22.288], [10.048, 9.305, 21.782], [1.086, 7.077, 15.627], [3.291, 9.407, 17.342], [5.807, 2.413, 18.08], [7.775, 0.191, 13.368], [4.963, 0.957, 15.865], [8.792, 5.775, 12.81], [4.756, 5.507, 15.78], [3.664, 6.02, 17.562], [9.44, 2.839, 15.965], [5.35, 6.601, 13.745], [0.875, 1.977, 13.264], [3.236, 0.443, 19.643], [5.485, 3.504, 15.732], [7.237, 9.267, 14.904], [0.07, 4.4, 12.506], [3.45, 2.246, 14.671], [6.248, 7.38, 16.313], [5.525, 6.01, 11.586], [4.96, 9.292, 15.976], [1.524, 5.629, 13.908], [6.677, 1.953, 13.69], [8.693, 4.588, 17.219], [7.459, 1.568, 16.554]]}, "structure_after_r2SCAN": {"cell_angstrom": [10.5, 10.5, 29.0], "elements": "O Si Si Si O O O Si O O O O O O O Si O O Si Si O O Si O O Si O O Si O Si O Si O Si O O O Si O O O O O Si Si O O O Si O O O O Si O O Si O O O O O Si O Si O Si Si Si O O O O Hf O O O Hf Hf O Hf O Hf Hf O O Hf O O O O Hf O O O O Hf Hf O O O Hf O O Hf O O O O Hf O Hf Hf O O Hf Hf Hf O O O O O O O O O Hf O O Hf Hf Hf Hf O O O O Hf O O O O Tm O Gd Tm O Gd O O O O O O Gd O Gd Tm Tm O O O", "tags": "00010101100101010011101101110001011110000001000010010101011110101100010112121211111222221212111212222222112122211212121121221211112122121122211111111111111111111111", "positions_angstrom": [[7.743, 0.365, 5.524], [9.655, 6.299, 8.142], [7.18, 1.645, 6.399], [8.183, 8.175, 10.454], [1.966, 5.513, 5.726], [2.428, 3.375, 9.628], [10.245, 7.582, 7.357], [2.389, 9.683, 10.293], [2.265, 0.786, 10.612], [6.762, 8.245, 5.329], [7.498, 1.3, 7.977], [8.732, 2.295, 12.249], [8.402, 5.485, 7.492], [1.536, 0.707, 15.396], [0.429, 5.288, 8.064], [0.437, 0.565, 14.197], [3.124, 0.401, 6.75], [3.268, 7.054, 7.488], [0.16, 8.598, 12.163], [3.85, 7.491, 13.702], [3.738, 1.03, 12.944], [9.973, 4.476, 5.772], [4.444, 10.213, 12.356], [8.167, 3.985, 14.135], [5.882, 6.712, 7.316], [7.446, 7.86, 15.401], [9.131, 8.977, 11.59], [7.402, 9.52, 9.88], [1.796, 0.036, 7.62], [5.55, 1.588, 6.199], [4.544, 6.226, 8.074], [1.18, 8.826, 10.943], [3.195, 3.532, 8.166], [9.08, 7.087, 9.518], [10.314, 2.783, 12.168], [9.415, 0.802, 14.653], [7.282, 7.127, 11.328], [1.057, 1.199, 8.514], [6.973, 10.341, 8.526], [4.412, 6.795, 5.19], [4.245, 4.676, 7.692], [9.366, 8.758, 5.338], [4.045, 2.17, 8.275], [4.182, 9.088, 13.599], [7.913, 9.271, 5.918], [8.308, 4.665, 6.094], [7.144, 5.593, 5.291], [2.264, 9.379, 8.665], [2.977, 2.036, 17.495], [2.872, 6.86, 5.91], [5.365, 10.351, 8.168], [4.683, 6.338, 9.645], [7.734, 9.245, 7.567], [3.778, 9.399, 11.066], [6.051, 6.814, 5.705], [6.838, 4.267, 11.998], [7.751, 3.126, 6.068], [7.427, 3.112, 13.005], [0.508, 9.692, 13.325], [6.012, 10.205, 12.11], [0.028, 7.082, 12.659], [1.903, 3.441, 7.154], [0.222, 2.416, 10.661], [0.908, 4.65, 6.631], [2.907, 6.799, 12.635], [5.789, 2.122, 16.189], [0.64, 10.018, 6.649], [0.274, 8.526, 6.158], [4.538, 0.976, 7.317], [1.535, 1.999, 9.845], [1.712, 7.989, 5.52], [3.047, 4.474, 14.538], [6.001, 5.72, 18.108], [1.726, 5.789, 21.746], [9.886, 2.429, 19.454], [9.699, 2.294, 21.54], [-0.019, 4.616, 15.182], [1.727, 9.29, 21.749], [3.999, 2.343, 19.296], [4.209, 5.784, 19.326], [0.193, 0.518, 19.808], [9.958, 5.756, 19.505], [8.066, 9.622, 18.766], [3.192, 9.288, 23.147], [5.857, 0.546, 22.045], [6.972, 2.297, 21.747], [4.444, 5.795, 21.563], [5.857, 7.543, 22.045], [0.644, 9.156, 17.837], [4.487, 0.542, 23.519], [3.408, 7.482, 15.291], [7.303, 4.045, 23.564], [9.896, 9.083, 19.39], [3.209, 4.106, 19.427], [0.516, 4.015, 19.911], [6.969, 9.295, 21.75], [5.646, 9.382, 17.852], [3.192, 2.288, 23.147], [8.449, 2.294, 23.128], [9.741, 7.544, 23.494], [7.301, 0.546, 23.562], [9.698, 5.793, 21.54], [3.191, 5.789, 23.145], [4.444, 9.294, 21.564], [8.527, 7.173, 19.242], [1.676, 0.569, 17.71], [2.044, 7.538, 23.563], [0.083, 1.954, 17.6], [2.044, 4.039, 23.563], [4.488, 7.54, 23.52], [0.612, 0.539, 22.028], [5.659, 3.976, 19.948], [2.017, 7.51, 17.144], [0.612, 4.039, 22.025], [5.629, 7.663, 19.867], [2.044, 0.538, 23.568], [7.082, 3.982, 18.541], [8.449, 5.793, 23.127], [9.722, 6.13, 16.177], [8.42, 7.812, 16.726], [9.743, 4.04, 23.496], [8.287, 6.786, 14.53], [9.74, 0.543, 23.495], [4.488, 4.042, 23.521], [3.1, 7.59, 19.286], [4.445, 2.296, 21.564], [5.568, 0.583, 19.858], [0.437, 7.504, 20.021], [4.12, 9.281, 19.396], [0.426, 6.221, 17.789], [1.727, 2.287, 21.749], [6.888, 7.646, 18.257], [0.612, 7.54, 22.025], [8.448, 9.293, 23.127], [6.856, 0.568, 18.336], [6.971, 5.794, 21.748], [8.545, 4.28, 19.741], [8.008, 2.052, 18.91], [7.302, 7.543, 23.562], [5.857, 4.044, 22.046], [9.697, 9.293, 21.54], [0.868, 7.101, 15.484], [3.099, 9.365, 17.269], [5.578, 2.393, 17.869], [7.682, 0.133, 13.222], [4.818, 0.93, 15.703], [8.698, 5.728, 12.68], [4.63, 5.52, 15.717], [3.39, 6.004, 17.399], [9.293, 2.825, 15.836], [5.223, 6.589, 13.71], [0.748, 1.928, 13.249], [2.938, 0.452, 19.439], [5.352, 3.505, 15.547], [7.05, 9.274, 14.762], [0.015, 4.358, 12.428], [3.222, 2.26, 14.661], [6.051, 7.398, 16.158], [5.391, 5.922, 11.57], [4.739, 9.286, 15.834], [1.403, 5.62, 13.814], [6.594, 1.902, 13.586], [8.509, 4.622, 17.098], [7.301, 1.563, 16.395]]}, "notes_on_the_results": {"known_limit": "Where our DFT code holds a lanthanide's 4f shell in the core, it uses pslibrary's PAW files with an added f projector. That projector was set by agreement with VASP, so a repeat in VASP isn't wholly independent. "}, "run_times": ["melt and quench of 2 cells with the learned potential PET-MAD, 64 runs (164 atoms): 3,252 to 5,712 s each on 4 vCPUs (AMD EPYC, Intel Xeon).", "r²SCAN relaxation in VASP, 128 runs (164 atoms): 1,380 to 11,804 s each on 16 vCPUs (AMD EPYC, Intel Xeon).", "HSE06 single point in VASP, 4 runs (164 atoms): 1,364 to 2,276 s each on 16 vCPUs (AMD EPYC)."]}